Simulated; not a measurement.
{"formula": "RbNa(O2)2", "space_group": "P-1", "property": "magnetic ordering temperature, exchange couplings and magnons", "method": {"name": "r²SCAN linear response, with a classical Monte Carlo", "program": "The DFT code and UppASD 6.0.2", "known_error": "Our tests had too few crystals with such spins to give its error."}, "notes": ["These values belong to the calculated collinear order, which may well not be the real one, and another order would have others.", "The spins are turned slightly, with all the electrons free to relax, and the energy is mapped on E = −Σ J e·e over pairs of unit vectors, so a positive J favours parallel spins.", "The response is on a k-mesh of 80 points, with 252 empty bands and a smearing of 0.05 eV.", "The Curie–Weiss temperature is much rougher than an ordering temperature, and can have the wrong sign where couplings compete.", "With the same couplings, quantum spins S would have mean-field and Curie–Weiss temperatures (S + 1)/S times as large as these classical ones.", "An element's sites are numbered as they come in the structure.", "The remaining notes are on the crystal's structure and ground state.", "Where the moments lie on non-metals, the gap in r²SCAN can be far narrower than a hybrid functional's.", "r²SCAN can choose the wrong magnetic order, or give one to a crystal that really has none."], "caution": "Some of these results are doubtful; see the notes after them.", "values": {"curie_temperature_K": null}, "structure": {"cell": {"a": 4.361, "b": 6.748, "c": 7.326, "alpha": 101.63, "beta": 98.33, "gamma": 101.19}, "sites": [["Rb", "2i", 0.2411, 0.2463, 0.4564], ["Na", "2i", 0.1957, 0.7749, 0.0533], ["O", "2i", 0.1257, 0.5875, 0.2967], ["O", "2i", 0.2222, 0.0432, 0.8629], ["O", "2i", 0.2543, 0.4753, 0.1694], ["O", "2i", 0.375, 0.9898, 0.7222]], "relaxed_in": "r²SCAN", "starting_structure": "a calculated one from the Alexandria database"}, "ground_state": {"method": "r²SCAN", "program": "dft", "energy_above_hull_meV_per_atom": 37, "magnetic_order": "ferromagnetic", "kind_of_order_is_decided_in_this_method": false}, "notes_on_the_results": {"notes": ["None of the figures below is given as a value, since its spins lie on molecules or small clusters, whose atoms turn together, and the model takes each atom for a spin of its own.", "In this calculation it is an insulator, with a gap of 0.47 eV. That is judged on a k-mesh, between whose points so narrow a gap may close. Its spins are O4 0.49, O1 0.51, O2 0.50 and O3 0.49 μB, as the DFT code shares out the whole cell's spin among its atoms, which gives them much of what they induce around them.", "The chief couplings in meV, each with the first atom's number of such neighbours: O4–O2 +234.4 (1 at 1.33 Å); O1–O3 +237.4 (1 at 1.34 Å); O2–O2 +0.27 (1 at 3.05 Å), −0.34 (1 at 3.14 Å); O3–O3 −0.09 (1 at 3.20 Å); O2–O3 0.00 (1 at 3.27 Å); O1–O2 +2.5 (1 at 3.46 Å); O4–O1 +0.9 (1 at 3.57 Å).", "All of one atom's couplings add up to: O4 +237, O1 +242, O2 +236, O3 +236 meV. The model fades them out between 7 and 14 Å, and each sum is of the faded ones, though the chief couplings are given whole.", "This order isn't quite stable in the model, but cooling it in UppASD finds nothing that is lower by a thousandth of its energy.", "In a classical Monte Carlo (UppASD) it is disordered even at a twenty-fifth of the 927 K of mean field, so no ordering temperature or magnons are given. Its couplings of over a twentieth of the strongest join the spins only into small groups. The Curie–Weiss temperature is +920 K for these classical spins.", "The remaining notes are on the crystal's structure and ground state.", "The crystal's relaxation began in space group C2/m with 6 atoms in the primitive cell, and didn't keep that symmetry.", "The magnetic order is undecided, since the lowest states are too close to rank with confidence.", "The gap depends on the order: in r²SCAN and on the same k-points, another state, with opposed spins and no net moment, has a gap that is 0.26 eV wider."]}, "run_times": {"this_property": ["r²SCAN single point (24 atoms, 36 k-points, spin-polarised, light settings): 11 s on 16 vCPUs (Intel Xeon).", "r²SCAN single point with exchange couplings (24 atoms, 80 k-points, spin-polarised): 49 min on 16 vCPUs (Intel Xeon).", "UppASD, classical Heisenberg Monte Carlo temperature scan with the model's ground state (16 spins and 3,636 couplings per cell, supercells of some thousands of spins): 7 s on 16 vCPUs (AMD EPYC).", "Together these used 13 vCPU-hours."]}}